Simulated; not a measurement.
{"formula": "AsS2", "space_group": "C2/m", "property": "effective masses", "method": {"name": "r²SCAN+rVV10 without spin–orbit coupling or phonons, as the bare bands' conductivity masses, averaged over each edge's carriers at 300 K", "program": "The DFT code and BoltzTraP2 26.3.1", "known_error": "In our tests against HSE06 with spin–orbit coupling, r²SCAN's mean masses were 8% off for the electrons of 12 semiconductors and 13% off for the holes of nine, which were mostly too light."}, "notes": ["The layers lie in the ab plane.", "A carrier's mass is the harmonic mean over directions.", "The distance to the next band is the least at one k-point, among the states within 0.1 eV of the edge.", "Coordinates of k are in the reciprocal axes of the conventional cell.", "The remaining notes are on the crystal's structure and ground state.", "The gap in r²SCAN+rVV10 is typically 20 to 30% too narrow, by our tests."], "structure": {"cell": {"a": 14.67, "b": 3.686, "c": 11.421, "beta": 123.25}, "sites": [["As", "4i", 0.1286, 0, 0.4382], ["As", "4i", 0.1812, 0, 0.0598], ["S", "4i", 0.1718, 0, 0.8567], ["S", "4i", 0.2917, 0, 0.643], ["S", "4i", 0.4161, 0, 0.4415], ["S", "4i", 0.4691, 0, 0.0624]], "relaxed_in": "r²SCAN+rVV10", "starting_structure": "a guess, made by putting other elements into another crystal's structure, and relaxing or resizing it with learned potentials"}, "values": {"electron_mass_mₑ": 0.5, "electron_masses_by_direction_mₑ": {"along b": 0.28, "at 9° from a": 0.5, "at 9° from the normal to the ab plane": 2.6}, "electron_mass_within_layers_mₑ": 0.36, "electron_density_of_states_mass_mₑ": 1.4, "effective_density_of_conduction_states_at_300_K_per_cm3": 4e+19, "conduction_bottom_at": "near k = (0.56, 0, −0.35)", "distance_to_the_next_conduction_band_eV": 0.13, "hole_mass_mₑ": 0.34, "hole_masses_by_direction_mₑ": {"along b": 0.21, "along a": 0.24, "normal to the ab plane": 22}, "hole_mass_within_layers_mₑ": 0.23, "hole_density_of_states_mass_mₑ": 1.2, "effective_density_of_valence_states_at_300_K_per_cm3": 3.5e+19, "valence_top_at": "near k = (1, 0.22, 0)", "distance_to_the_next_valence_band_eV": 0.03}, "ground_state": {"method": "r²SCAN+rVV10", "program": "dft", "energy_above_hull_meV_per_atom": 59, "magnetic_order": "none"}, "notes_on_the_results": {"notes": ["The remaining notes are on the crystal's structure and ground state.", "Another structure of this formula, one from OQMD in space group C2, lies 44 meV per atom below the crystal.", "Another structure of this formula, one from the Materials Project in space group P2_1, whose strongest bonds, judged by their lengths, form chains, lies 41 meV per atom below the crystal."]}, "run_times": {"this_property": ["r²SCAN+rVV10 single point with band energies, 6 runs (12 atoms, 36 k-points): from 6 s (bands at 41 k-points) to 35 s (bands at 281 k-points) on 16 vCPUs (AMD EPYC), summing to 84 s.", "r²SCAN+rVV10 single point with band energies (12 atoms, 36 k-points, bands at 2 k-points): 7 s on 4 vCPUs (AMD EPYC).", "BoltzTraP2, band interpolation and Boltzmann transport (12 atoms, 6 bands, 600 irreducible k-points): 28 s on 4 vCPUs (AMD EPYC).", "Together these used 25 vCPU-minutes."]}}